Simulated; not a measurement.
{"formula": "Ba2DyCu3O7", "space_group": "Pmmm", "property": "orbital make-up of the electronic states", "method": {"name": "r²SCAN, with Löwdin's projections of the states", "program": "our DFT code", "known_error": "In our tests on 61 crystals, our DFT code and VASP agreed within 0.05 eV on a centre and 1 point on a share nine times in ten, but another choice of orbitals often changes a share by 10 to 60% of itself, and typically moves a centre by 0.1 eV, or by 0.3 for an early metal's d and 0.7 for a metal's p."}, "notes": ["Our DFT code projects the states on free atoms' orbitals, made orthogonal by Löwdin's method, and our own script averages over energy, so counts and shares are approximate.", "A shell's centre is the mean energy of the middle 80% of its filled states, over all its element's atoms, and its marks are the means around their 10% and 90% points. Its count includes its share of the bonds, so a formally empty shell has one too.", "What a shell has below the lowest energy that is counted, as in the 2s bands of N, O and F, is left out, so its count can be short.", "Energies are from the Fermi level, and states are counted down to −12 eV, or −17 for Ba 5p. A shell may have gaps between its marks, so its centre is a mean and needn't be a level. Weight in a distant band can pull a mark far out, and the centre too.", "Densities of states are of both spins, and are converged to about 5%, except beside narrow peaks and in dips. Those at the Fermi level are averaged over about 0.1 eV, so beside a steep edge they take in its tail.", "The rest of the states lies in shells that aren't named, such as most elements' outer s, or in no orbital, as between the atoms. Most metals' empty p shells aren't projected on, so their neighbours' counts and shares take in part of that weight.", "The empty d shell of Ba is projected on for the shares, and not for the counts.", "The d shells of Ba and Dy are wide enough to take in part of the neighbours' states, so their weight in the filled states and at the Fermi level can be too high.", "These states are calculated without spin–orbit coupling, which would split Ba 5p.", "The remaining notes are on the crystal's structure and ground state.", "Dy is calculated as trivalent, with its 4f electrons held in the core, so their moment and levels are left out. Its PAW file is pslibrary's, regenerated with an added f projector that was set by agreement with VASP.", "Without a U, r²SCAN can turn an insulating oxide or halide with moments into a metal.", "r²SCAN can give a metal moments that are too large, or that the real one lacks, and can choose the wrong order."], "values": {"filled_shells": {"Ba 5p": {"electrons_per_atom": 5.9, "centre_eV": -10.89, "lower_mark_eV": -11.3, "upper_mark_eV": -9.5}, "Dy 5d": {"electrons_per_atom": 1.2, "centre_eV": -3.71, "lower_mark_eV": -6.0, "upper_mark_eV": -1.6}, "Cu 3d": {"electrons_per_atom": 9.2, "centre_eV": -2.78, "lower_mark_eV": -4.9, "upper_mark_eV": -0.9}, "O 2p": {"electrons_per_atom": 5.1, "centre_eV": -2.71, "lower_mark_eV": -5.4, "upper_mark_eV": -0.7}}, "states_at_the_fermi_level_per_eV_per_atom": 0.19, "mean_states_per_eV_per_atom_in_ranges_from_the_fermi_level": {"−1.5 to 0 eV": 0.95, "−0.3 to 0 eV": 0.39, "0 to 0.3 eV": 0.12, "0 to 1.5 eV": 0.13}, "shares_at_the_fermi_level_percent": {"O 2p": 54, "Cu 3d": 37, "Ba 5d": 1, "the rest": 8}, "states_at_the_fermi_level_per_eV_per_atom_of_its_element": {"Ba 5d": 0.015, "Dy 5d": 0.008, "Cu 3d": 0.31, "O 2p": 0.19}}, "structure": {"cell": {"a": 3.818, "b": 3.866, "c": 11.631}, "sites": [["Ba", "2q", 0, 0, 0.3178], ["Dy", "1a", 0, 0, 0], ["Cu", "1h", 0.5, 0.5, 0.5], ["Cu", "2t", 0.5, 0.5, 0.1449], ["O", "1d", 0.5, 0, 0.5], ["O", "2r", 0, 0.5, 0.1218], ["O", "2s", 0.5, 0, 0.1221], ["O", "2t", 0.5, 0.5, 0.341]], "relaxed_in": "r²SCAN", "starting_structure": "a calculated one from the Materials Project"}, "ground_state": {"method": "r²SCAN", "program": "our DFT code", "energy_above_hull_meV_per_atom": 9, "magnetic_order_without_4f_moments": "antiferromagnetic"}, "notes_on_the_results": {"notes": ["Within 1.5 eV of the Fermi level the density of states, per eV and atom and averaged over about 0.1 eV, is highest (1.37) at −1.00 eV. It stays above half of that from −2.73 to −0.33 eV, which reaches beyond those 1.5 eV. Within 1.5 eV of the Fermi level it is lowest (0.074) at +0.30 eV."]}, "run_times": {"this_property": ["Our DFT code, r²SCAN single point with density of states, 2 runs (26 atoms, 7×7×7 k-mesh, 13×13×13 k-mesh for the density of states, spin-polarised): 11 to 13 min each on 16 vCPUs (AMD EPYC).", "Of these, the runs added for the analysis of the shells (methods run: r²SCAN) used 3.0 vCPU-hours.", "Of these, the runs added for the analysis of the Fermi level (methods run: r²SCAN) used 3.6 vCPU-hours.", "A calculation may also rest on runs that weren't added for it."]}}